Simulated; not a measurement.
{"formula": "MgSiO3", "space_group": "Pbcn", "property": "Seebeck coefficient against doping and temperature", "of": {"carriers": "holes"}, "method": {"name": "Boltzmann equation at a constant relaxation time, on HSE06's bands with spin–orbit coupling, as our own script fitted them to its levels and r²SCAN's", "program": "The DFT code and BoltzTraP2 26.3.1", "known_error": "In our only tests with gaps over 1 eV in r²SCAN, on three oxides and TiCoSb, whose gaps reach 2.2 eV, it fell short of all 14 measured coefficients, typically by a third. Our checks add no k-points between the lines that a note describes, so a value can occasionally be off by several times what they show, above all where many bands cross near an edge, as in a supercell."}, "notes": ["Each mass is that of one parabolic band with as many holes and the same conductivity or Seebeck coefficient.", "The values without an axis are for grains of all orientations side by side.", "While one sign of carrier conducts, the coefficient depends on how the relaxation time changes with energy, and not on its length. The second set of values has scattering in proportion to the density of states, which in doped crystals missed measurements by more, nearly always falling short, and sometimes had the wrong sign.", "The highest power factor is sought among the dopings of 10¹⁷ to 10²¹ per cm³ that give the coefficient the carriers' own sign, and leave the Fermi level within 0.5 eV of the gap.", "Doping only moves the Fermi level in the static crystal's bands, which is crude at 10²¹ per cm³. Phonon drag and polarons are left out, and whether the crystal can be so doped or so heated isn't calculated.", "The remaining notes are on the crystal's structure and ground state.", "A real form can lie above another if it is made at high pressure or temperature. DFT can also misrank two forms, as r²SCAN puts rutile above anatase, and hcp Co above bcc.", "The gap in r²SCAN is typically 20 to 30% too narrow, by our tests."], "structure": {"cell": {"a": 9.264, "b": 8.726, "c": 5.318}, "sites": [["Mg", "4c", 0, 0.0962, 0.25], ["Mg", "4c", 0, 0.7372, 0.25], ["Si", "8d", 0.2078, 0.4088, 0.0663], ["O", "8d", 0.1181, 0.0939, 0.5783], ["O", "8d", 0.123, 0.2502, 0.0696], ["O", "8d", 0.1505, 0.4753, 0.79]], "relaxed_in": "r²SCAN", "starting_structure": "a measured one from the Crystallography Open Database"}, "values": {"net_doping_per_cm3": [1e+18, 1e+19, 1e+20, 1e+21], "seebeck_coefficient_microvolt_per_K": {"300 K": [691, 493, 297, 117], "600 K": [757, 558, 360, 163], "900 K": [788, 589, 391, 192]}, "seebeck_coefficient_with_scattering_by_density_of_states_microvolt_per_K": {"300 K": [642, 444, 250, 91], "600 K": [731, 533, 336, 148], "900 K": [768, 570, 371, 174]}, "seebeck_coefficient_by_axis_microvolt_per_K": {"a": {"300 K": [655, 457, 259, 61], "600 K": [719, 521, 323, 130], "900 K": [784, 586, 388, 203]}, "b": {"300 K": [724, 526, 329, 142], "600 K": [781, 583, 384, 185], "900 K": [816, 617, 419, 221]}, "c": {"300 K": [697, 499, 304, 125], "600 K": [760, 562, 364, 166], "900 K": [784, 586, 387, 186]}}, "conductivity_over_relaxation_time_1e18_per_ohm_m_s": {"300 K": [0.0065, 0.065, 0.63, 5.3], "600 K": [0.0047, 0.047, 0.46, 4.1], "900 K": [0.0036, 0.036, 0.36, 3.2]}, "conductivity_over_relaxation_time_by_axis_1e18_per_ohm_m_s": {"a": {"300 K": [0.0038, 0.038, 0.37, 2.3], "600 K": [0.002, 0.02, 0.19, 1.4], "900 K": [0.0014, 0.014, 0.13, 1.1]}, "b": {"300 K": [0.0016, 0.016, 0.16, 1.6], "600 K": [0.0014, 0.014, 0.14, 1.4], "900 K": [0.0012, 0.012, 0.12, 1.2]}, "c": {"300 K": [0.014, 0.14, 1.4, 12], "600 K": [0.011, 0.11, 1.1, 9.6], "900 K": [0.0082, 0.082, 0.81, 7.4]}}, "fermi_level_below_the_valence_band_top_eV": {"300 K": [-0.15, -0.09, -0.03, 0.05], "600 K": [-0.35, -0.24, -0.11, 0.02], "900 K": [-0.58, -0.4, -0.22, -0.03]}, "conductivity_mass_in_electron_masses": {"300 K": [4.3, 4.3, 4.4, 5.4], "600 K": [6.0, 6.0, 6.1, 6.8], "900 K": [7.8, 7.8, 7.9, 8.7]}, "seebeck_mass_in_electron_masses": {"300 K": [4.6, 4.6, 4.6, 4.4], "600 K": [3.8, 3.8, 3.8, 3.5], "900 K": [3.2, 3.2, 3.2, 3.0]}, "highest_power_factor_over_relaxation_time_1e10_W_per_m_K2_s": {"300 K": 8.2, "600 K": 11, "900 K": 12}, "doping_at_that_power_factor_per_cm3": {"300 K": 5e+20, "600 K": 7e+20, "900 K": 1e+21}, "seebeck_coefficient_at_that_power_factor_microvolt_per_K": {"300 K": 168, "600 K": 190, "900 K": 195}, "gap_of_these_bands_eV": 6.63}, "ground_state": {"method": "r²SCAN", "program": "dft", "energy_above_hull_meV_per_atom": 6, "magnetic_order": "none"}, "notes_on_the_results": {"notes": ["The bands are r²SCAN's, corrected by a fit to HSE06's own levels at 36 k-points. Near the edges the fit misses a point that is left out of it by about 1 meV, on average.", "The bands have a gap of 6.63 eV, against a gap of 5.54 eV in r²SCAN with spin–orbit coupling.", "Within 0.3 eV of their top, the valence bands have maxima at Γ (one valley), at the zone-boundary point k = (0, 0.5, 0) (one valley, 0.03 eV lower), at the zone-boundary point k = (0, 0, 0.5) (one valley, 0.23 eV lower) and at a point near k = (0, 0, 0.29) (2 valleys, 0.29 eV lower). Here k is in the reciprocal axes of the conventional cell. Valleys with a barrier of under 15 meV between them count as one. Where two bands cross, the interpolation can make the crossing look like a valley.", "The sums count the calculated bands' states within 1.2 eV of the band edges, with BoltzTraP2's limit on the Fermi function's argument (fd._FD_XMAX) set to 60. For the second set, our script finds the mean squared velocity at each energy in bins of 0.005 meV, on up to eight randomly shifted k-meshes.", "BoltzTraP2 interpolated the bands from 246 k-points that symmetry leaves distinct, and misses further points near the edges by about 1 meV. The crystal's lattice planes lie up to 9.3 Å apart, so each k-point near a band edge was put on a line of 12 across the zone, at right angles to those planes. As a check, the sums were repeated with lines of half as many, and with a Fourier series that is smoother from one line to the next, each time with other random shifts. That changes the given tables of Seebeck coefficients and conductivities by 5% or less, with a coefficient's size taken as at least 86 μV/K and at most 500.", "The remaining notes are on the crystal's structure and ground state.", "The crystal lies 6 meV per atom above another structure of this formula, a measured one (COD 1548551) in space group P2_1/c."]}, "run_times": {"this_property": ["r²SCAN+SOC single point with band energies, 4 runs (40 atoms, 24 k-points): from 23 s (bands at 6 k-points) to 64 s (bands at 53 k-points) on 16 vCPUs, summing to 2.7 min.", "Gaussian-process model of a hybrid's correction to the bands, 3 runs: 1 to 2 s each on 4 vCPUs (Intel Xeon), summing to 5 s.", "HSE06+SOC single point with band energies, 5 runs (40 atoms, 8 k-points, bands at 6 k-points, light settings): 60 s to 1.7 min each on 32 vCPUs (AMD EPYC), summing to 7.5 min.", "r²SCAN+SOC single point with band energies, 3 runs (40 atoms, 24 k-points): from 3.2 min (bands at 56 k-points) to 10 min (bands at 57 k-points) on 16 vCPUs (Intel Xeon), summing to 21 min.", "BoltzTraP2, band interpolation and Boltzmann transport, 3 runs (40 atoms, 22 bands): from 25 s (246 irreducible k-points) to 28 s (175 irreducible k-points) on 4 vCPUs (AMD EPYC), summing to 81 s.", "BoltzTraP2, band interpolation and search for valleys (40 atoms, 22 bands, 82 irreducible k-points): 2 s on 4 vCPUs (AMD EPYC).", "Together these used 10 vCPU-hours."]}}